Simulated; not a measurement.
{"formula": "YMg2Au4Zn", "space_group": "R-3m", "property": "plasma frequency and Fermi velocity", "method": {"name": "r²SCAN", "program": "The DFT code and BoltzTraP2 26.3.1", "known_error": "In our tests on 28 metals, its plasma frequencies missed the measured ones by 13% in the median and were mostly too high, most of all in the magnets Fe and FeSn, at 1.7 and 2.6 times the measured."}, "notes": ["BoltzTraP2 interpolated the bands from 396 irreducible k-points. The sums over the Fermi surface are at 300 K, without spin–orbit coupling. The plasma frequency is Drude's, unscreened. All electrons are taken to have one mean free path λ, which isn't calculated. Correlations that make electrons heavier are left out."], "values": {"plasma_frequency_eV": 5.83, "rms_fermi_velocity_1e5_m_per_s": 7.92, "resistivity_times_mean_free_path_1e-16_ohm_m2": 12.1, "lowest_plasma_frequency_eV": 5.45, "highest_plasma_frequency_eV": 6.01, "resistivity_times_mean_free_path_along_best_axis_1e-16_ohm_m2": 11.6, "resistivity_times_mean_free_path_along_worst_axis_1e-16_ohm_m2": 13.2}, "structure": {"cell": {"a": 4.547, "c": 25.28}, "sites": [["Y", "3a", 0, 0, 0], ["Mg", "6c", 0, 0, 0.2402], ["Au", "6c", 0, 0, 0.128], ["Au", "6c", 0, 0, 0.3941], ["Zn", "3b", 0, 0, 0.5]], "relaxed_in": "r²SCAN", "starting_structure": "a calculated one from the Alexandria database"}, "ground_state": {"method": "r²SCAN", "program": "dft", "energy_above_hull_meV_per_atom": 65, "magnetic_order": "none"}, "notes_on_the_results": {"notes": ["The plasma frequency is 6.01 eV in the ab plane and 5.45 along c, with a root mean square of 5.83. On their own k-mesh, these sums have 0.39 states per eV and atom at the Fermi level.", "The resistivity times λ is 11.6 × 10⁻¹⁶ Ω m² in the ab plane and 13.2 along c, with a harmonic mean of 12.1."]}, "run_times": {"this_property": ["r²SCAN single point with band energies, 2 runs (8 atoms, 338 k-points): 18 s (bands at 58 k-points) and 44 s (bands at 144 k-points) on 4 vCPUs (Intel Xeon).", "r²SCAN single point with band energies, 3 runs (8 atoms, 338 k-points): from 18 s (bands at 320 k-points) to 33 s (bands at 396 k-points) on 16 vCPUs (Intel Xeon), summing to 71 s.", "BoltzTraP2, band interpolation and Boltzmann transport, 3 runs (8 atoms, 6 bands): from 9 s (58 irreducible k-points) to 12 s (396 irreducible k-points) on 4 vCPUs (AMD EPYC), summing to 33 s.", "Together these used 25 vCPU-minutes."]}}